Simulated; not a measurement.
{"formula": "Rb2CaMnCl6", "space_group": "Fm-3m", "property": "electric field gradients and quadrupole couplings", "method": {"name": "r²SCAN+U+rVV10 (U = 1.7 eV on Mn)", "program": "dft", "known_error": "In our tests on 74 crystals, none a known magnet or with a U, 83 quadrupole couplings lay typically 10% from the measured ones, but small ones can be far off, and in four salts with nearly degenerate d orbitals Fe's Mössbauer splittings were mostly 1.6 to 3 times too large."}, "notes": ["The gradients are for atoms at rest. Vzz is the tensor's principal value of largest size. A coupling is the size of eQVzz/h, for the isotope's tabulated quadrupole moment Q (Stone, IAEA, INDC(NDS)-0833, 2021).", "The gradients are those of the magnetic state, whose order, uneven filling of the orbitals or slight distortion can give a site a gradient or an asymmetry that the structure's symmetry forbids. Where it makes a site's atoms differ, the largest is given. An NQR line leaves out the hyperfine field of that order, which would split it.", "The remaining notes are on the crystal's structure and ground state.", "In our tests on five chlorides and bromides, the gap in r²SCAN with a U was up to 1.5 eV too narrow.", "r²SCAN+U+rVV10 can choose the wrong magnetic order, or give one to a crystal that really has none."], "values": {"sites": {"Rb": {"Vzz_1e21_V_per_m2": 0.0}, "Ca": {"Vzz_1e21_V_per_m2": 0.0}, "Mn": {"Vzz_1e21_V_per_m2": 0.0}, "Cl": {"Vzz_1e21_V_per_m2": 5.94, "asymmetry": 0.0, "Vzz_axis": "along ⟨100⟩ (along its bonds to Ca and Mn)", "isotope": "35Cl", "quadrupole_coupling_size_MHz": 11.7, "highest_NQR_line_MHz": 5.87}}}, "structure": {"cell": {"a": 10.351}, "sites": [["Rb", "8c", 0.25, 0.25, 0.25], ["Ca", "4a", 0, 0, 0], ["Mn", "4b", 0.5, 0.5, 0.5], ["Cl", "24e", 0.2575, 0, 0]], "relaxed_in": "r²SCAN+U+rVV10 (U = 1.7 eV on Mn)", "starting_structure": "a calculated one from the Alexandria database"}, "ground_state": {"method": "r²SCAN+U+rVV10", "program": "dft", "energy_above_hull_meV_per_atom": 10, "magnetic_order": "antiferromagnetic"}, "notes_on_the_results": {"notes": ["Among the atoms of Cl, Vzz lies along 3 different directions.", "By Löwdin's projections, Cl's p orbital along the axis of Vzz holds 1.82 electrons, and the two across it 1.93 each on average. These counts move charge from anions to cations, so they compare only between sites with like neighbours, and to about 0.03 electron. In our tests an imbalance of under 0.2 electron followed the gradient poorly.", "The remaining notes are on the crystal's structure and ground state.", "The spins lie 7.3 Å or more apart and hardly couple, so they would be paramagnetic at all but the lowest temperatures."]}, "run_times": {"this_property": ["r²SCAN+U+rVV10 single point with electric field gradients (20 atoms, 108 k-points, spin-polarised): 23 s on 16 vCPUs (Intel Xeon).", "r²SCAN+U+rVV10 single point (20 atoms, 108 k-points, spin-polarised): 13 s on 16 vCPUs (AMD EPYC).", "Together these used 9.6 vCPU-minutes."]}}